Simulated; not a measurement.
{"formula": "ScMn10Si2", "space_group": "Cmcm", "property": "relaxed structure and formation energy", "method": {"name": "r²SCAN", "program": "dft", "known_error": "On magnetic metals in our tests, it missed measured formation enthalpies by 0.08 eV per atom and volumes by 2% on average. Its competing phases and elements may have used any of our builds. Put on one zero, their energies agreed within 0.13 meV per atom in nine of ten, but about one magnetic run in fifty ended in another state."}, "notes": ["A learned potential took the relaxation's first steps, and DFT finished it. No distortion of lower symmetry was looked for, except any that an order of spins or orbitals brings, so the crystal may be unstable against one.", "The hull is built from a list of measured and predicted phases of these elements, in the same method. Most of those were relaxed by a learned potential and then loosely by DFT, which in a few left the potential's cell as it was.", "In our tests the cohesive energies of 22 transition metals missed by 0.4 eV per atom on average, and a compound carries its elements' errors in proportion.", "The states at the Fermi level are averaged over about 0.1 eV.", "A label such as Mn1 counts that element's sites, in the structure's order.", "The formation energy is relative to hcp Sc (ferromagnetic in r²SCAN, unlike the real metal; the moments lower that metal by about 40 meV per Sc atom), antiferromagnetic δ-Mn (lower in r²SCAN than its usual form) and diamond Si.", "Our list of phases has no other structure of this formula, so none was compared.", "r²SCAN can give a metal moments that are too large, or that the real one lacks, and can choose the wrong order.", "r²SCAN's large moments on Mn made several metals' volumes over 5% too large in our tests."], "caution": "Some of these results are doubtful; see the notes after them.", "structure": {"cell": {"a": 8.731, "b": 9.869, "c": 8.48}, "sites": [["Sc", "4c", 0, 0.1157, 0.25], ["Mn", "8e", 0.2254, 0, 0], ["Mn", "8f", 0, 0.1516, 0.5946], ["Mn", "8f", 0, 0.385, 0.0747], ["Mn", "8g", 0.14, 0.6243, 0.25], ["Mn", "8g", 0.2603, 0.871, 0.25], ["Si", "8d", 0.25, 0.25, 0]], "relaxed_in": "r²SCAN", "before_relaxation": {"source": "a calculated one from the Alexandria database", "space_group": "Cmcm", "cell": {"a": 8.104, "b": 9.515, "c": 8.019}, "sites": [["Sc", "4c", 0, 0.1324, 0.25], ["Mn", "8e", 0.2015, 0, 0], ["Mn", "8f", 0, 0.1746, 0.6074], ["Mn", "8f", 0, 0.3971, 0.0672], ["Mn", "8g", 0.1363, 0.6088, 0.25], ["Mn", "8g", 0.2487, 0.8787, 0.25], ["Si", "8d", 0.25, 0.25, 0]]}}, "values": {"formation_energy_eV_per_atom": -0.195, "energy_above_hull_meV_per_atom": 49, "cohesive_energy_eV_per_atom": 3.71, "band_gap_eV": 0.0, "states_at_fermi_level_per_eV_per_atom": 0.74, "unenhanced_sommerfeld_coefficient_mJ_per_K2_per_mol_of_atoms": 1.76, "density_g_per_cm3": 5.91, "volume_Å3_per_atom": 14.05, "magnetic_order": "ferrimagnetic", "kind_of_order_is_decided_in_this_method": false, "net_moment_μB_per_formula_unit": 1.32, "dimensions_of_bonding": 3, "is_polar": false, "nearest_neighbours_Å": {"Mn–Si": 2.43, "Mn–Mn": 2.44, "Sc–Mn": 2.94}, "neighbours": {"Sc": "16 Mn at 2.94 to 3.32 Å and 4 Si at 3.32 Å", "Mn1": "2 Si at 2.48 Å, 8 Mn at 2.49 to 2.73 Å and 2 Sc at 3.11 Å [distorted icosahedron]", "Mn2": "2 Si at 2.52 Å, 8 Mn at 2.60 to 2.85 Å and 2 Sc at 2.94 and 2.95 Å [distorted icosahedron]", "Mn3 and Mn4": "11 Mn at 2.44 to 3.05 Å, 2 Si at 2.63 to 2.64 Å and 1 Sc at 3.05 to 3.14 Å", "Mn5": "2 Si at 2.43 Å, 8 Mn at 2.49 to 2.65 Å and 2 Sc at 3.28 and 3.32 Å [icosahedron]", "Si": "10 Mn at 2.43 to 2.64 Å and 2 Sc at 3.32 Å [icosahedron]"}, "lowest_mixture_of_other_formulas": [{"formula": "Mn", "share_of_atoms": 0.462}, {"formula": "Mn3Si", "space_group": "I4/mmm", "share_of_atoms": 0.308, "formation_energy_eV_per_atom": -0.283, "structure_is_from": "our own calculations"}, {"formula": "ScMnSi", "space_group": "Pnma", "share_of_atoms": 0.231, "formation_energy_eV_per_atom": -0.679, "structure_is_by_analogy": true}], "energy_above_that_mixture_meV_per_atom": 49}, "notes_on_the_results": {"notes": ["The magnetic order is undecided, since the runs disagree on how the lowest states rank.", "In its magnetic order, a distortion shifts atoms by up to 0.06 Å, which is averaged out in the structure that is given."]}, "run_times": {"relaxation_and_ground_state": ["The learned potential PET-OMat, first guess at the structure, which DFT may not use (26 atoms): 11 s on 4 vCPUs (Intel Xeon).", "r²SCAN single point, with its SCF unconverged (26 atoms, 32 k-points, spin-polarised): 7.2 min on 4 vCPUs (Intel Xeon).", "r²SCAN single point, 2 runs (26 atoms, spin-polarised): 3.5 min (32 k-points) and 4.5 min (108 k-points, light settings) on 16 vCPUs.", "r²SCAN relaxation, 6 runs (26 atoms, spin-polarised): from 33 s (108 k-points, 3 steps) to 3.5 min (108 k-points, 9 steps) on 16 vCPUs (Intel Xeon), summing to 11 min.", "r²SCAN single point, 80 runs (spin-polarised): from 9 s to 8.3 min (both of those: 26 atoms, 96 k-points, light settings) on 16 vCPUs, summing to 62 min.", "r²SCAN single point with band energies (26 atoms, 256 k-points, bands at 123 k-points, spin-polarised): 3.2 min on 16 vCPUs (Intel Xeon).", "Together these used 23 vCPU-hours."]}}